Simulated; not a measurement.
{"formula": "BaCuO2(O2)", "space_group": "P-1", "property": "electric field gradients and quadrupole couplings", "method": {"name": "r²SCAN", "program": "dft", "known_error": "In our tests on 74 crystals, none a known magnet or with a U, 83 quadrupole couplings lay typically 10% from the measured ones, but small ones can be far off, and in four salts with nearly degenerate d orbitals Fe's Mössbauer splittings were mostly 1.6 to 3 times too large."}, "notes": ["The gradients are for atoms at rest. Vzz is the tensor's principal value of largest size. A coupling is the size of eQVzz/h, for the isotope's tabulated quadrupole moment Q (Stone, IAEA, INDC(NDS)-0833, 2021). A site's number counts its element's sites in the structure's order.", "The gradients are those of the magnetic state, whose order, uneven filling of the orbitals or slight distortion can give a site a gradient or an asymmetry that the structure's symmetry forbids. Where it makes a site's atoms differ, the largest is given. An NQR line leaves out the hyperfine field of that order, which would split it.", "The remaining notes are on the crystal's structure and ground state.", "Where the moments lie on non-metals, the gap in r²SCAN can be far narrower than a hybrid functional's.", "r²SCAN can choose the wrong magnetic order, or give one to a crystal that really has none."], "caution": "Some of these results are doubtful; see the notes after them.", "structure": {"cell": {"a": 4.626, "b": 5.967, "c": 6.835, "alpha": 72.58, "beta": 86.85, "gamma": 85.14}, "sites": [["Ba", "2i", 0.22, 0.0949, 0.2058], ["Cu", "2i", 0.1868, 0.3914, 0.6494], ["O", "2i", 0.0675, 0.6947, 0.5058], ["O", "2i", 0.2622, 0.0988, 0.8063], ["O", "2i", 0.3229, 0.6162, 0.1267], ["O", "2i", 0.4649, 0.518, 0.7711]], "relaxed_in": "r²SCAN", "starting_structure": "a calculated one from the Alexandria database"}, "values": {"sites": {"Ba": {"Vzz_1e21_V_per_m2": 12.3, "asymmetry": 0.8, "isotope": "137Ba", "quadrupole_coupling_size_MHz": 70.3, "highest_NQR_line_MHz": 38.7}, "Cu": {"Vzz_1e21_V_per_m2": -9.69, "asymmetry": 0.82, "Vzz_axis": "at 88° to its shortest bond (to O)", "isotope": "63Cu", "quadrupole_coupling_size_MHz": 51.5, "highest_NQR_line_MHz": 28.5}, "O1": {"Vzz_1e21_V_per_m2": -11.1, "asymmetry": 0.52, "isotope": "17O", "quadrupole_coupling_size_MHz": 6.89, "highest_NQR_line_MHz": 1.97}, "O2": {"Vzz_1e21_V_per_m2": 13.2, "asymmetry": 0.31, "isotope": "17O", "quadrupole_coupling_size_MHz": 8.2, "highest_NQR_line_MHz": 2.42}, "O3": {"Vzz_1e21_V_per_m2": -23.1, "asymmetry": 0.99, "isotope": "17O", "quadrupole_coupling_size_MHz": 14.3, "highest_NQR_line_MHz": 3.78}, "O4": {"Vzz_1e21_V_per_m2": 19.3, "asymmetry": 0.37, "isotope": "17O", "quadrupole_coupling_size_MHz": 12.0, "highest_NQR_line_MHz": 3.5}}}, "ground_state": {"method": "r²SCAN", "program": "dft", "energy_above_hull_meV_per_atom": 83, "magnetic_order": "antiferromagnetic"}, "notes_on_the_results": {"notes": ["By Löwdin's projections, Cu's d orbitals hold 9.16 electrons, and dxy + dx²−y² − (dxz + dyz)/2 − dz² is −0.63, with z along the axis of Vzz. These counts move charge from anions to cations, so they compare only between sites with like neighbours, and to about 0.03 electron. A positive imbalance makes Vzz more positive, but uneven p orbitals, which aren't counted, often outweigh it.", "Where the asymmetry is near 1, Vzz's sign and axis say little."]}, "run_times": {"this_property": ["r²SCAN single point with electric field gradients (12 atoms, 240 k-points, spin-polarised): 51 s on 16 vCPUs (AMD EPYC).", "r²SCAN single point (12 atoms, 240 k-points, spin-polarised): 50 s on 16 vCPUs (AMD EPYC).", "Together these used 27 vCPU-minutes."]}}